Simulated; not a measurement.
{"formula": "Pb2HgS3", "space_group": "C2/m", "property": "electric field gradients and quadrupole couplings", "method": {"name": "r²SCAN+rVV10", "program": "dft", "known_error": "These runs use's own PAW data, which differ from the ground state's."}, "notes": ["The gradients are for atoms at rest. Vzz is the tensor's principal value of largest size. A coupling is the size of eQVzz/h, for the isotope's tabulated quadrupole moment Q (Stone, IAEA, INDC(NDS)-0833, 2021). A site's number counts its element's sites in the structure's order.", "Spin–orbit coupling is left out, which can move the gradients at and beside Pb and Hg. In our tests it moved some heavy elements' by next to nothing, and Bi's in Bi₂Se₃ by over half.", "We haven't compared a gradient at Pb and Hg with measurement, so the known error doesn't cover it.", "The remaining notes are on the crystal's structure and ground state.", "Without spin–orbit coupling, the gap in r²SCAN+rVV10 of a compound of Pb, Bi or Po can be far wider than the real one, as it is in PbTe and Bi₂Te₃."], "structure": {"cell": {"a": 12.485, "b": 5.981, "c": 4.162, "beta": 104.34}, "sites": [["Pb", "4i", 0.3348, 0, 0.3344], ["Hg", "2a", 0, 0, 0], ["S", "2b", 0, 0.5, 0], ["S", "4i", 0.1546, 0, 0.7298]], "relaxed_in": "r²SCAN+rVV10", "starting_structure": "a calculated one from the Alexandria database"}, "values": {"sites": {"Pb": {"Vzz_1e21_V_per_m2": 7.97, "asymmetry": 0.23}, "Hg": {"Vzz_1e21_V_per_m2": -43.2, "asymmetry": 0.4, "Vzz_axis": "towards a neighbouring S", "isotope": "201Hg", "quadrupole_coupling_size_MHz": 405, "highest_NQR_line_MHz": 208}, "S1": {"Vzz_1e21_V_per_m2": 5.08, "asymmetry": 0.45, "isotope": "33S", "quadrupole_coupling_size_MHz": 8.52, "highest_NQR_line_MHz": 4.4}, "S2": {"Vzz_1e21_V_per_m2": 8.56, "asymmetry": 0.25, "isotope": "33S", "quadrupole_coupling_size_MHz": 14.4, "highest_NQR_line_MHz": 7.26}}}, "ground_state": {"method": "r²SCAN+rVV10", "program": "dft", "energy_above_hull_meV_per_atom": 50, "magnetic_order": "none"}, "notes_on_the_results": {"notes": ["The remaining notes are on the crystal's structure and ground state.", "The crystal's relaxation began in space group C2/c with 12 atoms in the primitive cell, and ended within 0.03 Å of the higher symmetry of space group C2/m."]}, "run_times": {"this_property": ["r²SCAN+rVV10 single point with electric field gradients (6 atoms, 243 k-points): 14 s on 4 vCPUs (Intel Xeon)."]}}